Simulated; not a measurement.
{"formula": "NaLaMgWO6", "space_group": "C2/m", "property": "shifts of the vibrations at Γ with pressure", "method": {"name": "harmonic modes at Γ, from force constants by perturbation theory in r²SCAN, in cells with 2% less and more volume, with the shape and atoms relaxed", "program": "The DFT code, with our own scripts for the modes and their slopes", "known_error": "In our tests on 14 insulators without moments, half of 62 measured slopes, all under 10 cm⁻¹ per GPa, were met within 0.4, and nine in ten within 1.1."}, "notes": ["A Grüneisen parameter is −d ln ν/d ln V, and a slope is that times the frequency over the bulk modulus, both at zero pressure and 0 K.", "A line whose frequency is imaginary or zero is given no shift.", "Under 50 cm⁻¹ neither a Grüneisen parameter nor a slope counts as a value, since a small error in the forces can change them much.", "In our tests, two codes' Grüneisen parameters differed by up to 0.15 for lines above 170 cm⁻¹, and mostly by up to 0.4 for those from 90 to 150, and none under 90 was compared. For a line near 90 cm⁻¹ that pressure softens fast, they were −5.9 and −4.4.", "Polar modes are taken at their transverse frequencies.", "The cell's angles change too, so the axes' changes needn't add up to the volume's.", "A negative frequency is an imaginary one.", "The values leave out spin–orbit coupling.", "The remaining notes are on the crystal's structure and ground state.", "In a wide-gap oxide of Ti, V, Nb, Ta, Mo or W, the gap in r²SCAN is typically 0 to 15% below the measured edge of absorption, by our tests."], "caution": "Some of these results are doubtful; see the notes after them.", "values": {"highest_mode_slope_cm-1_per_GPa": null, "highest_mode_gruneisen_parameter": null, "least_gruneisen_parameter_of_modes_from_50_cm-1": null, "modes": [{"frequency_cm-1": -53, "symmetry": "Bg", "allowed_in": "Raman", "gruneisen_parameter": null, "slope_cm-1_per_GPa": null, "kinetic_energy_and_motion": "O 93%; turns WO₆ groups"}, {"frequency_cm-1": -50, "symmetry": "Bg", "allowed_in": "Raman", "gruneisen_parameter": null, "slope_cm-1_per_GPa": null, "kinetic_energy_and_motion": "O 90%; turns WO₆ groups"}, {"frequency_cm-1": 28, "symmetry": "Au", "allowed_in": "infrared", "gruneisen_parameter": null, "slope_cm-1_per_GPa": null, "kinetic_energy_and_motion": "O 84%; turns WO₆ groups"}, {"frequency_cm-1": 96, "symmetry": "Ag", "allowed_in": "Raman", "gruneisen_parameter": null, "slope_cm-1_per_GPa": null, "kinetic_energy_and_motion": "W 55%, La 27%"}, {"frequency_cm-1": 97, "symmetry": "Bg", "allowed_in": "Raman", "gruneisen_parameter": null, "slope_cm-1_per_GPa": null, "kinetic_energy_and_motion": "La 61%, W 19%"}, {"frequency_cm-1": 100, "symmetry": "Bg", "allowed_in": "Raman", "gruneisen_parameter": null, "slope_cm-1_per_GPa": null, "kinetic_energy_and_motion": "La 47%, Na 27%, W 25%"}, {"frequency_cm-1": 109, "symmetry": "Bu", "allowed_in": "infrared", "gruneisen_parameter": null, "slope_cm-1_per_GPa": null, "kinetic_energy_and_motion": "Na 86%"}, {"frequency_cm-1": 121, "symmetry": "Bu", "allowed_in": "infrared", "gruneisen_parameter": null, "slope_cm-1_per_GPa": null, "kinetic_energy_and_motion": "Na 68%"}, {"frequency_cm-1": 130, "symmetry": "Bu", "allowed_in": "infrared", "gruneisen_parameter": null, "slope_cm-1_per_GPa": null, "kinetic_energy_and_motion": "La 48%, Na 18%, W 18%"}, {"frequency_cm-1": 131, "symmetry": "Ag", "allowed_in": "Raman", "gruneisen_parameter": null, "slope_cm-1_per_GPa": null, "kinetic_energy_and_motion": "W 59%, O 20%, La 15%; shifts WO₆ groups"}, {"frequency_cm-1": 134, "symmetry": "Bg", "allowed_in": "Raman", "gruneisen_parameter": null, "slope_cm-1_per_GPa": null, "kinetic_energy_and_motion": "Na 67%, La 24%"}, {"frequency_cm-1": 139, "symmetry": "Bg", "allowed_in": "Raman", "gruneisen_parameter": null, "slope_cm-1_per_GPa": null, "kinetic_energy_and_motion": "Na 73%"}, {"frequency_cm-1": 140, "symmetry": "Au", "allowed_in": "infrared", "gruneisen_parameter": null, "slope_cm-1_per_GPa": null, "kinetic_energy_and_motion": "La 43%, Na 31%, O 19%"}, {"frequency_cm-1": 141, "symmetry": "Ag", "allowed_in": "Raman", "gruneisen_parameter": null, "slope_cm-1_per_GPa": null, "kinetic_energy_and_motion": "La 39%, W 37%, O 18%"}, {"frequency_cm-1": 147, "symmetry": "Bg", "allowed_in": "Raman", "gruneisen_parameter": null, "slope_cm-1_per_GPa": null, "kinetic_energy_and_motion": "La 47%, W 23%, O 17%"}, {"frequency_cm-1": 157, "symmetry": "Au", "allowed_in": "infrared", "gruneisen_parameter": null, "slope_cm-1_per_GPa": null, "kinetic_energy_and_motion": "Na 61%"}, {"frequency_cm-1": 158, "symmetry": "Ag", "allowed_in": "Raman", "gruneisen_parameter": null, "slope_cm-1_per_GPa": null, "kinetic_energy_and_motion": "Na 84%"}, {"frequency_cm-1": 160, "symmetry": "Bu", "allowed_in": "infrared", "gruneisen_parameter": null, "slope_cm-1_per_GPa": null, "kinetic_energy_and_motion": "La 54%, W 23%"}, {"frequency_cm-1": 209, "symmetry": "Ag", "allowed_in": "Raman", "gruneisen_parameter": null, "slope_cm-1_per_GPa": null, "kinetic_energy_and_motion": "O 89%; turns WO₆ groups"}, {"frequency_cm-1": 233, "symmetry": "Bu", "allowed_in": "infrared", "gruneisen_parameter": null, "slope_cm-1_per_GPa": null, "kinetic_energy_and_motion": "O 89%"}, {"frequency_cm-1": 233, "symmetry": "Au", "allowed_in": "infrared", "gruneisen_parameter": null, "slope_cm-1_per_GPa": null, "kinetic_energy_and_motion": "O 95%; turns WO₆ groups"}, {"frequency_cm-1": 256, "symmetry": "Bu", "allowed_in": "infrared", "gruneisen_parameter": null, "slope_cm-1_per_GPa": null, "kinetic_energy_and_motion": "O 87%; bends WO₆ groups"}, {"frequency_cm-1": 260, "symmetry": "Bg", "allowed_in": "Raman", "gruneisen_parameter": null, "slope_cm-1_per_GPa": null, "kinetic_energy_and_motion": "O 87%; bends WO₆ groups"}, {"frequency_cm-1": 266, "symmetry": "Ag", "allowed_in": "Raman", "gruneisen_parameter": null, "slope_cm-1_per_GPa": null, "kinetic_energy_and_motion": "O 80%; bends WO₆ groups"}, {"frequency_cm-1": 273, "symmetry": "Bu", "allowed_in": "infrared", "gruneisen_parameter": null, "slope_cm-1_per_GPa": null, "kinetic_energy_and_motion": "O 93%; bends WO₆ groups"}, {"frequency_cm-1": 284, "symmetry": "Ag", "allowed_in": "Raman", "gruneisen_parameter": null, "slope_cm-1_per_GPa": null, "kinetic_energy_and_motion": "O 81%; bends WO₆ groups"}, {"frequency_cm-1": 291, "symmetry": "Au", "allowed_in": "infrared", "gruneisen_parameter": null, "slope_cm-1_per_GPa": null, "kinetic_energy_and_motion": "O 96%; bends WO₆ groups"}, {"frequency_cm-1": 294, "symmetry": "Bu", "allowed_in": "infrared", "gruneisen_parameter": null, "slope_cm-1_per_GPa": null, "kinetic_energy_and_motion": "O 76%, W 16%; bends WO₆ groups"}, {"frequency_cm-1": 313, "symmetry": "Bu", "allowed_in": "infrared", "gruneisen_parameter": null, "slope_cm-1_per_GPa": null, "kinetic_energy_and_motion": "O 64%, W 17%, Mg 16%; bends WO₆ groups"}, {"frequency_cm-1": 318, "symmetry": "Ag", "allowed_in": "Raman", "gruneisen_parameter": null, "slope_cm-1_per_GPa": null, "kinetic_energy_and_motion": "Mg 66%, O 30%; stretches Mg–O"}, {"frequency_cm-1": 323, "symmetry": "Au", "allowed_in": "infrared", "gruneisen_parameter": null, "slope_cm-1_per_GPa": null, "kinetic_energy_and_motion": "O 78%, W 21%; bends WO₆ groups"}, {"frequency_cm-1": 327, "symmetry": "Bg", "allowed_in": "Raman", "gruneisen_parameter": null, "slope_cm-1_per_GPa": null, "kinetic_energy_and_motion": "O 57%, Mg 39%"}, {"frequency_cm-1": 334, "symmetry": "Ag", "allowed_in": "Raman", "gruneisen_parameter": null, "slope_cm-1_per_GPa": null, "kinetic_energy_and_motion": "O 60%, Mg 39%"}, {"frequency_cm-1": 352, "symmetry": "Bu", "allowed_in": "infrared", "gruneisen_parameter": null, "slope_cm-1_per_GPa": null, "kinetic_energy_and_motion": "Mg 80%, O 16%; stretches Mg–O"}, {"frequency_cm-1": 364, "symmetry": "Bu", "allowed_in": "infrared", "gruneisen_parameter": null, "slope_cm-1_per_GPa": null, "kinetic_energy_and_motion": "Mg 74%, O 15%; stretches Mg–O"}, {"frequency_cm-1": 368, "symmetry": "Au", "allowed_in": "infrared", "gruneisen_parameter": null, "slope_cm-1_per_GPa": null, "kinetic_energy_and_motion": "Mg 88%; stretches Mg–O"}, {"frequency_cm-1": 393, "symmetry": "Au", "allowed_in": "infrared", "gruneisen_parameter": null, "slope_cm-1_per_GPa": null, "kinetic_energy_and_motion": "O 95%; bends WO₆ groups"}, {"frequency_cm-1": 405, "symmetry": "Bg", "allowed_in": "Raman", "gruneisen_parameter": null, "slope_cm-1_per_GPa": null, "kinetic_energy_and_motion": "Mg 43%, O 40%"}, {"frequency_cm-1": 409, "symmetry": "Bu", "allowed_in": "infrared", "gruneisen_parameter": null, "slope_cm-1_per_GPa": null, "kinetic_energy_and_motion": "O 84%; bends WO₆ groups"}, {"frequency_cm-1": 415, "symmetry": "Ag", "allowed_in": "Raman", "gruneisen_parameter": null, "slope_cm-1_per_GPa": null, "kinetic_energy_and_motion": "O 52%, Mg 34%; bends WO₆ groups"}, {"frequency_cm-1": 439, "symmetry": "Ag", "allowed_in": "Raman", "gruneisen_parameter": null, "slope_cm-1_per_GPa": null, "kinetic_energy_and_motion": "O 93%; bends WO₆ groups"}, {"frequency_cm-1": 456, "symmetry": "Bg", "allowed_in": "Raman", "gruneisen_parameter": null, "slope_cm-1_per_GPa": null, "kinetic_energy_and_motion": "O 95%; bends WO₆ groups"}, {"frequency_cm-1": 459, "symmetry": "Bg", "allowed_in": "Raman", "gruneisen_parameter": null, "slope_cm-1_per_GPa": null, "kinetic_energy_and_motion": "O 98%; bends WO₆ groups"}, {"frequency_cm-1": 475, "symmetry": "Ag", "allowed_in": "Raman", "gruneisen_parameter": null, "slope_cm-1_per_GPa": null, "kinetic_energy_and_motion": "O 82%; bends WO₆ groups"}, {"frequency_cm-1": 495, "symmetry": "Ag", "allowed_in": "Raman", "gruneisen_parameter": null, "slope_cm-1_per_GPa": null, "kinetic_energy_and_motion": "O 98%; stretches W–O antisymmetrically"}, {"frequency_cm-1": 500, "symmetry": "Au", "allowed_in": "infrared", "gruneisen_parameter": null, "slope_cm-1_per_GPa": null, "kinetic_energy_and_motion": "O 100%; bends WO₆ groups"}, {"frequency_cm-1": 560, "symmetry": "Bu", "allowed_in": "infrared", "gruneisen_parameter": null, "slope_cm-1_per_GPa": null, "kinetic_energy_and_motion": "O 99%; stretches W–O antisymmetrically"}, {"frequency_cm-1": 578, "symmetry": "Ag", "allowed_in": "Raman", "gruneisen_parameter": null, "slope_cm-1_per_GPa": null, "kinetic_energy_and_motion": "O 99%; stretches W–O antisymmetrically"}, {"frequency_cm-1": 581, "symmetry": "Bu", "allowed_in": "infrared", "gruneisen_parameter": null, "slope_cm-1_per_GPa": null, "kinetic_energy_and_motion": "O 99%; stretches W–O antisymmetrically"}, {"frequency_cm-1": 654, "symmetry": "Bg", "allowed_in": "Raman", "gruneisen_parameter": null, "slope_cm-1_per_GPa": null, "kinetic_energy_and_motion": "O 95%; stretches W–O antisymmetrically"}, {"frequency_cm-1": 661, "symmetry": "Au", "allowed_in": "infrared", "gruneisen_parameter": null, "slope_cm-1_per_GPa": null, "kinetic_energy_and_motion": "O 96%; stretches W–O antisymmetrically"}, {"frequency_cm-1": 671, "symmetry": "Bu", "allowed_in": "infrared", "gruneisen_parameter": null, "slope_cm-1_per_GPa": null, "kinetic_energy_and_motion": "O 97%; stretches W–O antisymmetrically"}, {"frequency_cm-1": 679, "symmetry": "Ag", "allowed_in": "Raman", "gruneisen_parameter": null, "slope_cm-1_per_GPa": null, "kinetic_energy_and_motion": "O 95%; stretches W–O antisymmetrically"}, {"frequency_cm-1": 766, "symmetry": "Ag", "allowed_in": "Raman", "gruneisen_parameter": null, "slope_cm-1_per_GPa": null, "kinetic_energy_and_motion": "O 93%; stretches W–O antisymmetrically"}, {"frequency_cm-1": 809, "symmetry": "Bu", "allowed_in": "infrared", "gruneisen_parameter": null, "slope_cm-1_per_GPa": null, "kinetic_energy_and_motion": "O 96%; stretches W–O antisymmetrically"}, {"frequency_cm-1": 867, "symmetry": "Bu", "allowed_in": "infrared", "gruneisen_parameter": null, "slope_cm-1_per_GPa": null, "kinetic_energy_and_motion": "O 99%; stretches W–O"}, {"frequency_cm-1": 879, "symmetry": "Ag", "allowed_in": "Raman", "gruneisen_parameter": null, "slope_cm-1_per_GPa": null, "kinetic_energy_and_motion": "O 99%; stretches W–O"}], "bulk_modulus_GPa": 137, "percent_change_of_axes_for_1_percent_of_volume": {"a": 0.36, "b": 0.25, "c": 0.39}}, "structure": {"cell": {"a": 7.768, "b": 7.857, "c": 7.874, "beta": 90.13}, "sites": [["Na", "4g", 0, 0.248, 0], ["La", "4h", 0, 0.2469, 0.5], ["Mg", "4i", 0.252, 0, 0.7547], ["W", "4i", 0.2486, 0, 0.2331], ["O", "4i", 0.0101, 0, 0.2062], ["O", "4i", 0.1969, 0, 0.4941], ["O", "4i", 0.3027, 0, 0.009], ["O", "4i", 0.4902, 0, 0.3083], ["O", "8j", 0.2517, 0.2406, 0.2671]], "relaxed_in": "r²SCAN", "starting_structure": "a measured one from the Crystallography Open Database"}, "ground_state": {"method": "r²SCAN", "program": "dft", "energy_above_hull_meV_per_atom": 0, "magnetic_order": "none"}, "notes_on_the_results": {"notes": ["An imaginary frequency means that in r²SCAN the crystal would distort along that vibration. Moving the atoms along the vibration at 53i cm⁻¹ would lower the space group to P-1.", "No shift counts as a value, since the structure is unstable as calculated.", "Its harmonic spectrum, by frozen waves, has a mode of 53i cm⁻¹ at Γ, so the crystal may distort at 0 K, and all of this is for the undistorted structure."]}, "run_times": {"this_property": ["r²SCAN relaxation in a fixed cell, 7 runs (20 atoms, 150 k-points): from 16 s (2 steps) to 30 s (6 steps) on 16 vCPUs (AMD EPYC), summing to 2.9 min.", "r²SCAN DFPT Γ-point phonons with their ground state, 3 runs (20 atoms, 32 k-points): 16 to 43 s each on 16 vCPUs, summing to 88 s.", "Together these used 70 vCPU-minutes."]}}